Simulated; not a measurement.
{"title": "Diffusion of Re through C49 TiSi₂, by Ti vacancies", "series": ["Guests in C49 TiSi₂, on the Ti site", "Re in silicides, on a metal's site"], "method": "Plane-wave PAW DFT in our DFT code, in a neutral periodic cell of the ideal crystal, of fixed size, at 0 K, with no zero-point energy or spin–orbit coupling. The learned potential PET-OMat-S 1.0 proposed starting structures, and gives none of the values. r²SCAN relaxed them with quicker settings: a 2×2×2 k-mesh, a smearing of 0.2 eV, coarser grids, larger cores for a host's late metals, and plane waves that fade out around 390 eV. r²SCAN's energies are single points at those structures, on a 5×5×5 mesh (interpolated from a coarser one) with that cutoff at 450 eV and a search for lower electronic and magnetic states, and are extrapolated from a smearing of 0.1 eV to none. PBEsol, RPBE and optB86b-vdW gave single points on the coarse mesh, with spin only where r²SCAN has moments and with those structures stretched to each one's own lattice, and take r²SCAN's correction for the mesh.", "search": "The potential found 26 forms and tried 190 paths between them. r²SCAN then made 34 relaxations, screened the saddles that could matter by single points, and made 28 climbing-image elastic bands, from bent starts. No saddle's vibrations were calculated. The search allows one vacancy, within 6.0 Å of the guest, and at most one host atom on a wrong site, so it leaves out clusters of vacancies. This is diffusion through the perfect lattice, while in a real film grain boundaries are often much faster.", "definitions": "The migration barrier is the highest saddle of the lowest path found on which the guest can travel without end, over the defect's lowest form. The pair has to travel as a whole, so the vacancy must also get round the guest, or leave it and come back. A binding energy is positive where the two attract. The activation energies are the highest saddle over the lone guest on its site, with and without the cost of making the vacancy, and hold at low temperature while few guests are paired. But where a vacancy costs less than the binding energy, most guests on these sites are paired in equilibrium, so the one with equilibrium vacancies counts from the pair, and equals the migration barrier. Clusters aren't allowed for. A guest that prefers another sort of site has to pay that difference too. A removed host atom goes to a reservoir at either of two limits. Each is where the host meets that pure element (hexagonal close-packed Ti; diamond-cubic Si) or, if that comes first, where the other element's vacancies cost nothing. Each method has its own limits, which are named as in r²SCAN. These are outer bounds, which ignore antisites, the host's other compounds and any that the guest would form. A relaxation volume is by how much the defect would swell the crystal at a fixed shape (which the bulk modulus also assumes), and directions are on the conventional cell's three axes.", "known_errors": "Against measurements, the main method's activation energies with equilibrium vacancies, taken at a pure element's chemical potential or midway between the two and not at these records' narrower limits, were 51% off on average (2.25 eV, and at worst 101% too high, for Mo in MoSi₂) for 10 cases in TiC, ZrC, NbC, NiAl, MoSi₂, TiSi₂, CoSi₂ and TiN, and 9 were too high. That misses our mark for the values. The other functionals erred alike. The cell's size and the search's limits explain a part. The rest, which wasn't tested, is probably that real samples are off stoichiometry, and diffuse by clusters of defects or along boundaries. So diffusion in a real film may be many decades faster. The barrier wasn't checked apart from the other terms. In tests, a final mesh 1.6 times as dense moved 9 barriers by 0.01 eV on average (0.4% of their size, and 0.03 eV at most), and 21 vacancies' formation energies by 0.03 eV on average (1.4% of their size, and 0.13 eV at most). Cells of twice the size moved 14 barriers by 0.09 eV on average (3.0% of their size, and 0.39 eV at most), and 12 vacancies' formation energies by 0.07 eV on average (2.3% of their size, and 0.29 eV at most). VASP in our DFT code's place moved 7 barriers by 0.01 eV on average (0.3% of their size, and 0.02 eV at most), and 4 vacancies' formation energies by 0.01 eV on average (0.3% of their size, and 0.02 eV at most). The search can miss a lower path or form. Of 53 routes that a test searched again, twice as hard and with other potentials, 4 ended with a saddle or a resting form over 0.1 eV lower, and 2 with one that much higher, by up to 23% of the barrier. Binding energies are less sure in proportion. The denser mesh moved 7 of them by 0.03 eV on average (9% of their size, and 0.06 eV at most), and the larger cells moved 10 by 0.04 eV (10%, and 0.14 eV at most).", "doubts": ["Some of these results are doubtful; see the notes after them."], "host": {"name": "C49 TiSi₂", "structure": "ZrSi₂ type (C49)", "space_group": "Cmcm (63)", "r²SCAN lattice constants, Å": [3.527, 13.514, 3.565], "r²SCAN bulk modulus, GPa": 139, "supercell": "120 sites, at least 13.2 Å from their images", "formation energy, eV per atom": {"r²SCAN": -0.55, "PBEsol": -0.67, "RPBE": -0.52, "optB86b-vdW": -0.57}, "r²SCAN mean Bader charges, e": {"Ti": 1.25, "Si": -0.62}, "r²SCAN chemical potentials, in eV from the pure elements'": {"Ti-rich (where Si vacancies cost nothing)": {"Ti": -0.25, "Si": -0.71}, "Si-rich": {"Ti": -1.66, "Si": 0.0}}}, "values": {"migration barrier, eV": {"r²SCAN": 4.95, "PBEsol": 4.78, "RPBE": 4.43, "optB86b-vdW": 4.65}, "vacancy's formation energy, eV": {"against pure Ti": {"r²SCAN": 2.93, "PBEsol": 2.94, "RPBE": 2.59, "optB86b-vdW": 2.79}, "Ti-rich (where Si vacancies cost nothing)": {"r²SCAN": 2.68, "PBEsol": 2.94, "RPBE": 2.4, "optB86b-vdW": 2.79}, "Si-rich": {"r²SCAN": 1.27, "PBEsol": 0.93, "RPBE": 1.03, "optB86b-vdW": 1.09}}, "activation energy with equilibrium vacancies, eV": {"Ti-rich (where Si vacancies cost nothing)": {"r²SCAN": 7.26, "PBEsol": 7.34, "RPBE": 6.53, "optB86b-vdW": 7.12}, "Si-rich": {"r²SCAN": 5.85, "PBEsol": 5.32, "RPBE": 5.15, "optB86b-vdW": 5.43}}, "binding energy of the lowest pair, eV": {"r²SCAN": 0.37, "PBEsol": 0.38, "RPBE": 0.31, "optB86b-vdW": 0.32}, "activation energy at a fixed concentration of vacancies, eV": {"r²SCAN": 4.58, "PBEsol": 4.4, "RPBE": 4.12, "optB86b-vdW": 4.34}, "r²SCAN binding energy of a pair 4.69 Å apart, partly with the quicker settings, eV": 0.1, "the path's highest hop that moves the guest": {"in which": "an atom of Si moves 3.02 Å and the guest moves 2.84 Å", "its top over the lowest pair, eV": {"r²SCAN": 4.3, "PBEsol": 4.24, "RPBE": 3.77, "optB86b-vdW": 4.01}}, "directions": "That barrier is for travel along [0 0 1] or any equivalent. A vacancy that goes further than 6.0 Å from the guest wasn't tried, and might open more directions at that barrier.", "migration barrier within the (0 1 0) plane or any equivalent (an upper bound), eV": {"r²SCAN": 5.43, "PBEsol": 5.6, "RPBE": 5.02, "optB86b-vdW": 5.22}, "migration barrier in all three dimensions (an upper bound), eV": {"r²SCAN": 6.8, "PBEsol": 7.08, "RPBE": 6.29, "optB86b-vdW": 6.56}, "agreement": "r²SCAN, PBEsol, RPBE and optB86b-vdW put the migration barrier from 4.43 to 4.95 eV, a spread of 11% of r²SCAN's value."}, "rates": {"about": "Each is log₁₀ of a rate in s⁻¹, as ν exp(−E/kT) with that functional's energy. ν is 6.7 THz, the frequency in a sine-shaped well of the limiting hop's r²SCAN height, length and mass. That leaves out the entropy and the number of equivalent hops, which can add two or more decades, and an error of 0.1 eV is 0.75 decades at 400 °C.", "one pair's passages over the highest saddle": {"100 °C": {"r²SCAN": -54.0, "PBEsol": -51.7, "RPBE": -47.0, "optB86b-vdW": -50.0}, "400 °C": {"r²SCAN": -24.2, "PBEsol": -22.9, "RPBE": -20.3, "optB86b-vdW": -22.0}, "800 °C": {"r²SCAN": -10.4, "PBEsol": -9.6, "RPBE": -8.0, "optB86b-vdW": -9.0}}}, "the lowest form, in r²SCAN": {"form": "The guest is on a site of Ti, 0.12 Å from its centre. Empty site: Ti (3.4 Å from the guest).", "guest's nearest atoms' distances, Å": {"Si": [2.57, 2.57, 2.59, 2.59, 2.59, 2.6, 2.6, 2.61, 2.99, 3.0]}, "guest's Bader charge, e": -0.45, "guest's Bader volume, Å³": 18.2, "guest's moment, μB": 0.0, "relaxation volume, Å³": -8.9, "atoms around the guest (x y z from it, Å)": "Si -1.75 0.80 1.70; Si 1.75 0.80 1.70; Si -1.70 0.83 -1.77; Si 1.70 0.83 -1.77; Si 0.00 -1.88 1.78; Si -1.78 -1.90 -0.01; Si 1.78 -1.90 -0.01; Si 0.00 -1.88 -1.81; Si 1.65 2.50 -0.08; Si -1.65 2.50 -0.08; Ti 0.00 2.91 1.78"}, "the highest saddle, in r²SCAN": {"on a hop in which": "an atom of Ti moves 3.33 Å", "that atom's nearest atoms' distances, Å": {"Si": [2.31, 2.32, 2.47, 2.49, 2.8, 2.98]}, "guest's nearest atoms' distances, Å": {"Si": [2.5, 2.5, 2.55, 2.56, 2.58, 2.62, 2.62, 2.66, 2.86, 3.04], "Ti": [3.09]}, "guest's Bader charge, e": -0.58, "guest's Bader volume, Å³": 17.9, "guest's moment, μB": 0.05, "relaxation volume, Å³": 2.6, "atoms around the guest (x y z from it, Å)": "Si -1.64 -1.88 -0.05; Si -1.63 0.83 1.70; Si 0.16 -1.86 1.74; Si -1.64 0.71 -1.84; Si 0.15 -1.76 -1.87; Si 2.16 0.39 -1.42; Si 1.91 0.82 1.59; Si 1.96 -1.80 -0.02; Si -1.49 2.43 -0.15; Si 1.72 2.49 -0.25; Ti 0.56 1.54 -2.62; Ti -3.38 0.16 -0.05; Ti 0.17 2.93 1.72; Ti 0.17 0.16 3.48"}, "path": {"about": "Energies here are r²SCAN's with the quicker settings, over form A, which is the lowest with the final ones. These hops can be repeated without end, and each round advances the guest by 1.78 Å along [0 0 1] on average.", "forms": {"A": {"energy, eV": 0.0, "form": "The guest is on a site of Ti, 0.12 Å from its centre. Empty site: Ti (3.4 Å from the guest)."}, "B": {"energy, eV": 0.07, "form": "The guest is on a site of Ti, 0.16 Å from its centre. Empty site: Ti (3.6 Å from the guest)."}, "C": {"energy, eV": 2.82, "form": "The guest lies off the sites, 0.81 Å from the nearest. Empty or shared sites: Si (0.8 Å from the guest), Ti (2.2 Å from the guest). An atom of Si (2.4 Å from the guest) stands on a site of Ti."}, "D": {"energy, eV": 3.09, "form": "The guest lies off the sites, 0.84 Å from the nearest. Empty or shared sites: Si (0.8 Å from the guest), Ti (2.7 Å from the guest). An atom of Si (2.4 Å from the guest) stands on a site of Ti."}, "E": {"energy, eV": 3.73, "form": "The guest lies off the sites, 0.97 Å from the nearest. Empty or shared sites: Si (1.0 Å from the guest), Ti (1.8 Å from the guest), Ti (2.4 Å from the guest), Si (4.1 Å from the guest). An atom of Si (2.5 Å from the guest) lies off the sites, 2.34 Å from an atom of Si. An atom of Si (2.5 Å from the guest) lies off the sites, 2.33 Å from an atom of Si."}, "F": {"energy, eV": 3.43, "form": "The guest lies off the sites, 0.8 Å from the nearest. Empty or shared sites: Si (0.8 Å from the guest), Ti (2.0 Å from the guest), Ti (2.4 Å from the guest). An atom of Si (2.4 Å from the guest) lies off the sites, 2.33 Å from an atom of Si."}}, "hops": [{"from": "A", "to": "B", "in which": "an atom of Ti moves 3.33 Å", "top, eV": 4.89}, {"from": "B", "to": "C", "in which": "an atom of Si moves 2.81 Å and the guest moves 2.23 Å", "top, eV": 3.9}, {"from": "C", "to": "C", "in which": "an atom of Si moves 2.83 Å and an atom of Si moves 2.83 Å", "top, eV": 3.17}, {"from": "C", "to": "B", "in which": "an atom of Si moves 2.81 Å and the guest moves 2.23 Å", "top, eV": 3.9}, {"from": "B", "to": "A", "in which": "an atom of Ti moves 3.33 Å", "top, eV": 4.89}, {"from": "A", "to": "D", "in which": "an atom of Si moves 3.02 Å and the guest moves 2.84 Å", "top, eV": 4.25}, {"from": "D", "to": "E", "in which": "an atom of Si moves 1.6 Å and an atom of Si moves 1.58 Å", "top, eV": 3.78}, {"from": "E", "to": "F", "in which": "an atom of Si moves 1.63 Å", "top, eV": 4.13}, {"from": "F", "to": "A", "in which": "an atom of Si moves 2.99 Å, an atom of Si moves 2.15 Å and the guest moves 2.0 Å", "top, eV": 4.07}]}, "notes_on_the_results": {"doubts": ["A host atom's hop limits the path, and atoms can take wrong sites well under its top. Cycles with two host atoms on wrong sites weren't tried, so the barrier is an upper bound."]}, "run_times": ["r²SCAN relaxation of the perfect supercell, in our DFT code (120 atoms): 64 s on 16 vCPUs (AMD EPYC).", "r²SCAN single points at the full cutoff, on the fine mesh with a search for lower electronic states, and on the coarse mesh, in our DFT code, 10 runs (119 to 120 atoms): 23 to 37 s each on one H100.", "single points in PBEsol, RPBE, optB86b-vdW, in our DFT code, 4 runs (119 to 120 atoms): 9 to 48 s each on one H100.", "relaxations of a reference crystal or molecule in each functional, in our DFT code, 8 runs (2 to 8 atoms): 6 to 66 s each on 8 vCPUs (AMD EPYC).", "a search for forms and paths with the learned potential PET-OMat-S 1.0, which only proposes structures (119 atoms): 3,394 s on 8 vCPUs (AMD EPYC).", "a stretch of the search for the lowest path, which is many r²SCAN relaxations and elastic bands, in our DFT code (119 atoms): 1,617 s on one H100.", "a search for single sites' forms with the learned potential PET-OMat-S 1.0, which only proposes structures, 2 runs (119 to 120 atoms): 66 to 320 s each on 4 vCPUs (AMD EPYC).", "r²SCAN relaxations of one site, in our DFT code, 2 runs (119 to 120 atoms): 157 to 164 s each on 8 vCPUs (AMD EPYC, AMD EPYC 9755)."]}